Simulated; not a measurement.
{"formula": "InPuSnBr6", "space_group": "P-31c", "property": "band gap", "method": {"name": "HSE06, without phonons or spin–orbit coupling", "program": "dft", "known_error": "We have no test on such magnets, and in our tests on four magnetic dioxides of actinides HSE06 missed the measured gap by 0.3 eV on average."}, "notes": ["The least direct gap is taken within one spin.", "Spin–orbit coupling, which is left out, splits a partly filled f shell, and may change this gap markedly.", "The remaining notes are on the crystal's structure and ground state.", "A partly filled 5f shell has several states in r²SCAN, and a calculation can end in one that is up to 0.1 eV per atom above the lowest, with another gap and another ranking of the magnetic orders.", "r²SCAN puts the filled 5f levels of plutonium too high and the empty ones too low, so the real gap may be much wider than r²SCAN's, as it was by 1.5 to 2 eV in our tests of three dioxides.", "r²SCAN+rVV10 can choose the wrong magnetic order, or give one to a crystal that really has none."], "caution": "The crystal's structure or ground state is in some doubt; see the notes after the results.", "structure": {"cell": {"a": 7.569, "c": 13.386}, "sites": [["In", "2b", 0, 0, 0], ["Pu", "2c", "1/3", "2/3", 0.25], ["Sn", "2d", "2/3", "1/3", 0.25], ["Br", "12i", 0.0089, 0.3673, 0.1276]], "relaxed_in": "r²SCAN+rVV10", "starting_structure": "a calculated one from the Alexandria database"}, "values": {"band_gap_eV": 2.25, "gap_type": "indirect", "valence_top_at": "Γ", "conduction_bottom_at": "M", "least_direct_gap_eV": 2.3, "least_direct_gap_at": "Γ", "band_gap_with_spin_orbit_eV": null}, "ground_state": {"method": "r²SCAN+rVV10", "program": "dft", "energy_above_hull_meV_per_atom": 53, "band_gap_eV": 0.89, "band_gap_with_spin_orbit_eV": 0.86, "magnetic_order": "ferromagnetic", "kind_of_order_is_decided_in_this_method": false}, "notes_on_the_results": {"notes": ["Both edges belong to the majority spin.", "HSE06 with spin–orbit coupling isn't set up here for magnets. The change that the coupling makes in r²SCAN+rVV10 would leave a gap of 2.21 eV, but what it does to this partly filled shell there needn't hold in HSE06.", "The remaining notes are on the crystal's structure and ground state.", "The ground state's moments on plutonium are the spins alone, without the orbital moments that spin–orbit coupling brings. The real moments on plutonium, and their order, may be quite different, or they may vanish.", "The magnetic order is undecided, since the lowest states are too close to rank with confidence.", "The gap depends on the order: in r²SCAN+rVV10 and on the same k-points, another state, with opposed spins and no net moment, has a gap that is 0.10 eV wider.", "A distortion to a lower symmetry strains the crystal by up to 0.5% and shifts atoms by up to 0.04 Å, which is averaged out in the structure that is given."]}, "run_times": {"this_property": ["HSE06 single point with band energies, 2 runs (18 atoms, 12 k-points, bands at 3 k-points, spin-polarised): 5.2 to 6.6 min each on 32 vCPUs (Intel Xeon).", "PBEsol+U single point, 3 runs (18 atoms, 4 k-points, spin-polarised): 14 to 79 s each on 4 vCPUs (AMD EPYC), summing to 2.2 min.", "PBEsol+U search for the lowest filling of the orbitals (18 atoms, 4 k-points, spin-polarised, light settings): 96 s on 4 vCPUs (AMD EPYC).", "Together these used 6.6 vCPU-hours."]}}